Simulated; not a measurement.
{"formula": "Cr2FeC", "space_group": "Pnma", "property": "electric field gradients and quadrupole couplings", "method": {"name": "r²SCAN", "program": "dft", "known_error": "In our tests on 74 crystals, none a known magnet or with a U, 83 quadrupole couplings lay typically 10% from the measured ones, but small ones can be far off, and in four salts with nearly degenerate d orbitals Fe's Mössbauer splittings were mostly 1.6 to 3 times too large."}, "notes": ["The gradients are for atoms at rest. Vzz is the tensor's principal value of largest size. A coupling is the size of eQVzz/h, for the isotope's tabulated quadrupole moment Q (Stone, IAEA, INDC(NDS)-0833, 2021).", "The remaining notes are on the crystal's structure and ground state.", "r²SCAN puts the magnetic metals Cr, Fe and Co too low in energy beside many of their compounds, so one that has been made can seem unstable, most of all where that element is among its competing phases.", "r²SCAN can give a metal moments that are too large, or that the real one lacks, and can choose the wrong order."], "caution": "Some of these results are doubtful; see the notes after them.", "values": {"sites": {"Cr": {"Vzz_1e21_V_per_m2": 2.34, "asymmetry": 0.78, "isotope": "53Cr", "quadrupole_coupling_size_MHz": 8.49, "highest_NQR_line_MHz": 4.66}, "Fe": {"Vzz_1e21_V_per_m2": -4.5, "asymmetry": 0.35}, "C": {"Vzz_1e21_V_per_m2": -0.87, "asymmetry": 0.75}}}, "structure": {"cell": {"a": 5.205, "b": 6.686, "c": 4.64}, "sites": [["Cr", "8d", 0.1851, 0.0655, 0.1669], ["Fe", "4c", 0.0387, 0.25, 0.6711], ["C", "4c", 0.372, 0.25, 0.4619]], "relaxed_in": "r²SCAN", "starting_structure": "a calculated one, made by putting other elements into a structure from the Materials Project or the Crystallography Open Database and relaxing it with the learned potential PET-OMat"}, "ground_state": {"method": "r²SCAN", "program": "dft", "energy_above_hull_meV_per_atom": 131, "magnetic_order": "ferrimagnetic"}, "notes_on_the_results": {"notes": ["By Löwdin's projections, Cr's d orbitals hold 5.10 electrons, and dxy + dx²−y² − (dxz + dyz)/2 − dz² is −0.07, with z along the axis of Vzz. These counts move charge from anions to cations, so they compare only between sites with like neighbours, and to about 0.03 electron. A positive imbalance makes Vzz more positive, but uneven p orbitals, which aren't counted, often outweigh it.", "At Fe and C, a coarser mesh of k-points may change the gradient by up to a quarter, or by 0.04 × 10²¹ V/m² where it is small.", "The gradients are those of the magnetic state, whose order, uneven filling of the orbitals or slight distortion can give a site a gradient or an asymmetry that the structure's symmetry forbids. Where it makes a site's atoms differ, the largest is given. Vzz runs from −0.92 to +2.34 at Cr. An NQR line leaves out the hyperfine field of that order, which would split it.", "The remaining notes are on the crystal's structure and ground state.", "In its magnetic order, a distortion strains the crystal by up to 0.9% and shifts atoms by up to 0.06 Å, which is averaged out in the structure that is given."]}, "run_times": {"this_property": ["r²SCAN single point with electric field gradients, 2 runs (16 atoms, spin-polarised): 88 s (560 k-points) and 2.6 min (1,120 k-points) on 16 vCPUs (AMD EPYC).", "r²SCAN single point (16 atoms, 560 k-points, spin-polarised): 1.7 min on 16 vCPUs (AMD EPYC).", "Together these used 93 vCPU-minutes."]}}